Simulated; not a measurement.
{"material": "amorphous Hf₅₀Ti₅₀ oxide", "family": "amorphous high-κ oxides", "design": {"base": "Hf", "second": "Ti", "second_percent": 50, "third": null, "third_percent": 0, "fourth": null, "fourth_percent": 0, "nitrogen": 0}, "nominal_atomic_percent": {"Hf": 16.67, "O": 66.67, "Ti": 16.67}, "method": "The learned potential PET-MAD-S 1.6 cooled 6 melts of about 102 atoms (starting temperature 3700 to 4300 K) at 81 to 280 K/ps, with its pressure corrected to DFT's, to 45% of their starting temperature, and then to 300 K in a few ps. r²SCAN+rVV10 then relaxed each glass's atoms and volume at 0 K. Springs kept the hot anions from pairing. So fast a quench leaves more disorder than a real glass has, and the composition may really crystallise or unmix. VASP then calculated the cells in r²SCAN+rVV10 at one k-point, without spin. A cell counts as relaxed if no force is over 0.15 eV/Å. A learned potential proposes how the ions follow a strain or a field, and directions in which it slides are pinned. That can leave one cell's modulus a fifth too high. The moduli are Voigt's averages, an upper bound. Neighbours are counted within 1.32 times the cation's usual distance to its three nearest anions, and their means are over the cations. The mean bond length averages each kind of bond's median. The formation energy is from the elements' crystals and molecules, whose runs had their own cutoff and k-meshes, with no correction. The electrons' responses are plain r²SCAN's. The spectrum is of independent electrons on a finer mesh, with the empty bands raised by HSE06's shift. Tauc's line is fitted where α is 30,000 to 200,000 per cm, and no gap is given where it ends well below the cells' lowest transitions. The index is at 633 nm, from ε∞ in a finite field, with that spectrum's dispersion.", "check_against_measurements": {"summary": "Against measurements on dense films and bulk glasses of oxides and oxynitrides, this method's mean error, and its root-mean-square error in a change, were: density 1% low and 5% (45 cases); Young's modulus 18% low and 21% (29 cases); index 1% high and 3% (34 cases); dielectric constant κ 3% low and 37% (76 cases); Tauc gap 13% low and 23% (31 cases, and 1 with no value). Over amorphous materials of all sorts, they were 1% high and 2% for 50 bond lengths, and 1% high and 13% for 53 coordination numbers. No formation energy or thermal conductivity was compared.", "properties": {"density": {"bar": "met", "least_change_taken_as_resolved": "12%"}, "Young's modulus": {"bar": "missed, with an error in a change of 21% (23% among films), against a bar of 11% and 64% for predicting no change", "least_change_taken_as_resolved": "26%"}, "refractive index": {"bar": "missed, with an error in a change of 4.1% among films, against a bar of 3.5% and 19% for predicting no change", "least_change_taken_as_resolved": "7%"}, "dielectric constant κ": {"bar": "missed, with an error in a change of 37% (45% among films), against a bar of 15% and 90% for predicting no change", "least_change_taken_as_resolved": "57%"}, "Tauc gap": {"bar": "missed, with an error in a change of 23%, against a bar of 9% and 39% for predicting no change", "least_change_taken_as_resolved": "26%"}, "mean bond length": {"bar": "missed, with an error in a change of 2.7% among films, against a bar of 2% and 22% for predicting no change", "least_change_taken_as_resolved": "4%"}, "mean coordination number": {"bar": "missed, with an error in a change of 13% (15% among films), against a bar of 10% and 69% for predicting no change", "least_change_taken_as_resolved": "17%"}}}, "density_g_per_cm3": {"mean": 6.82, "standard_error": 0.064, "cells": 6}, "youngs_modulus_gpa": {"mean": 126.755, "standard_error": 4.627, "cells": 6}, "refractive_index": {"mean": 2.251, "standard_error": 0.016, "cells": 4}, "static_dielectric_constant": {"mean": 24.499, "standard_error": 1.125, "cells": 4}, "tauc_gap_ev": {"mean": 4.201, "standard_error": 0.039, "cells": 4}, "mean_coordination": {"mean": 6.093, "standard_error": 0.044, "cells": 6}, "mean_bond_length_angstrom": {"mean": 2.031, "standard_error": 0.003, "cells": 6}, "formation_energy_ev_per_atom": {"mean": -3.513, "standard_error": 0.004, "cells": 6}, "reuss_lower_bound_on_youngs_modulus_gpa": 111.709, "neighbours": {"Hf": {"O": {"number": 6.627, "median_distance_angstrom": 2.113}}, "O": {"Hf": {"number": 1.657, "median_distance_angstrom": 2.113}, "Ti": {"number": 1.39, "median_distance_angstrom": 1.933}}, "Ti": {"O": {"number": 5.559, "median_distance_angstrom": 1.933}}}, "spectrum": {"note": "Near and below the gap it includes the defect states that so fast a quench leaves.", "photon_energy_ev": [3.2, 3.7, 4.2, 4.7, 5.2, 5.7, 6.2, 6.7, 7.2], "epsilon_2": [0.0, 0.0, 0.014, 0.785, 2.583, 4.049, 4.527, 4.543, 4.765]}, "notes_on_the_results": {"remarks": ["1 of the 6 melts showed Bragg peaks at first, and ended amorphous only when cooled again, faster.", "HSE06's highest filled and lowest empty levels at Γ, which may be a defect's, lie 4.24, 4.17, 4.30, 4.39 eV apart in the cells. It puts the six levels on each side of the gap 1.21 eV further apart, on average, than r²SCAN does.", "Tauc's line is fitted to the cells' mean r²SCAN spectrum of independent electrons, raised by that much, where α is 30,000 to 200,000 cm⁻¹. α first reaches 10,000 cm⁻¹ at 4.40 eV and 100,000 cm⁻¹ at 4.85 eV.", "The cells' own indices are 2.276, 2.255, 2.268, 2.203, and those cells' mean density is 6.855 g/cm³."]}, "run_times": ["melt and quench on the learned potential PET-MAD-S 1.6, 6 runs (102 atoms): 5,687 to 14,822 s each on 4 vCPUs (Intel Xeon).", "r²SCAN+rVV10 relaxation in VASP, 6 runs (102 atoms): 399 to 1,999 s each on 16 vCPUs (AMD EPYC, Intel Xeon).", "r²SCAN response to a field in VASP, 4 runs (102 atoms): 1,159 to 2,016 s each on 16 vCPUs (AMD EPYC, Intel Xeon).", "r²SCAN+rVV10 force constants in VASP, 4 runs (102 atoms): 757 to 1,000 s each on 16 vCPUs (AMD EPYC, Intel Xeon).", "r²SCAN+rVV10 elastic constants in VASP, 6 runs (102 atoms): 985 to 2,666 s each on 16 vCPUs (AMD EPYC, Intel Xeon).", "HSE06 levels in VASP, 4 runs (102 atoms): 201 to 255 s each on 16 vCPUs (AMD EPYC, Intel Xeon).", "r²SCAN optical spectrum in VASP, 4 runs (102 atoms): 689 to 934 s each on 16 vCPUs (AMD EPYC, Intel Xeon)."]}